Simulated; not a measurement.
{"formula": "TaVPd6", "space_group": "P4/mmm", "property": "magnetocrystalline anisotropy and orbital moments", "method": {"name": "r²SCAN with spin–orbit coupling, in the projected form, by second variation, summed by tetrahedra", "program": "dft", "known_error": "On 20 ferromagnetic metals in our tests, given their measured structures and orders, it had the measured easy direction for 16 and the anisotropy constant within a factor of two for 10, but another order can reverse its sign. r²SCAN has no unique form for spins that can tilt. On 60 random magnets with small cells, in the DFT code but with smearing, older PAW data and coarser k-meshes, the spin–orbit part in its multicollinear form, which we trust less, differed from the projected form's by a median of 21%, and had the other sign for 6. In the projected form, second variation came within 10% of self-consistent runs for 56 of the 58 of those that had both."}, "notes": ["With so heavy an element, second variation can be a third off a self-consistent result.", "The anisotropy is for 0 K, and includes the dipolar energy. We haven't tested the orbital moments against measurements.", "The remaining notes are on the crystal's structure and ground state.", "r²SCAN can give a metal moments that are too large, or that the real one lacks, and can choose the wrong order."], "values": {"anisotropy_constant_MJ_per_m3": 0.49, "anisotropy_energy_meV_per_magnetic_atom": 0.37, "easy_axis": "c", "hard_axis": "b", "direction_is_clear_of_the_k_point_error": true, "orbital_moments_μB": {"spins along c": {"V": 0.023}, "spins along a": {"V": 0.006}}}, "structure": {"cell": {"a": 5.571, "c": 3.88}, "sites": [["Ta", "1a", 0, 0, 0], ["V", "1c", 0.5, 0.5, 0], ["Pd", "2f", 0, 0.5, 0], ["Pd", "4k", 0.2468, 0.2468, 0.5]], "relaxed_in": "r²SCAN", "starting_structure": "a calculated one from the Alexandria database"}, "ground_state": {"method": "r²SCAN", "program": "dft", "energy_above_hull_meV_per_atom": 4, "magnetic_order": "antiferromagnetic"}, "notes_on_the_results": {"notes": ["In the calculated order, spins are opposed in all of the V–V pairs at 3.88 Å and in half at 5.57 Å. The real crystal's pattern can be another.", "Spin–orbit coupling is added to the collinear state by second variation. In r²SCAN the spin moments within atomic spheres are V ±2.20 μB.", "The easiest direction is c. Spins along a cost 0.369 meV per magnetic atom more, and along b, the hardest, 0.437. The barrier between the first two is K = 0.49 MJ/m³, to within about 0.04 from the k-points and how they are summed. The order has less symmetry than the crystal, and this is for the domain whose spins are reversed by the shortest step along b and kept by that along a.", "In meV per magnetic atom, the energy along a less that along c is made of +0.354 from spin–orbit coupling in second variation with smearing, +0.029 from removing the smearing and −0.014 from the dipolar fields between the atoms (without a sample's shape). Half the change in each element's spin–orbit energy is Ta +0.209, V −0.106, Pd +0.237. That splits what two elements cause together equally between them, and would add up to the first part if second order were exact.", "Orbital moments are means over a site's atoms, projected on orthogonalised (Löwdin) atomic orbitals, in second variation, and positive where parallel to the atom's spin.", "The dipolar part is summed over the spin density of the run without spin–orbit coupling. It leaves out each atom's field on itself, taking an atom to be all the points that lie nearest to it. With touching spheres as the atoms, it would be −0.015 meV per magnetic atom, in place of −0.014.", "In its projected form, r²SCAN sees the spin density only along the direction that is being tested, so a tilt of the spins away from that direction has no exchange field.", "The finest k-mesh has 1,728 points. The directions' energies are summed on it by tetrahedra, which have no smearing but converge more slowly with the k-mesh. The density, the spin and orbital moments and the elements' shares have a Gaussian smearing of 0.1 eV. The PAW data and the cutoff, of 429 eV, are the defaults of the DFT code."]}, "run_times": {"this_property": ["r²SCAN single point (16 atoms, 216 k-points, spin-polarised): 82 s on 8 vCPUs (Intel Xeon).", "NumPy and SciPy, dipolar sum over the spin density: 11 s on 8 vCPUs (Intel Xeon).", "r²SCAN single point with force-theorem magnetic anisotropy, continued from the converged state (16 atoms, 216 k-points, 1,728-point k-mesh for the non-self-consistent bands, spin-polarised): 17 min on 8 vCPUs (Intel Xeon).", "Together these used 2.5 vCPU-hours."]}}